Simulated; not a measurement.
{"formula": "FeI2", "space_group": "C2/m", "property": "a magnetic insulator's quasiparticle gap, and each spin's band edges", "method": {"name": "spin-polarised G₀W₀, starting from the crystal as relaxed in r²SCAN+U+rVV10 (U = 2.5 eV on Fe)", "program": "VASP 6.6.1; our DFT code", "settings": {"start": "r²SCAN+U"}, "as_run": ["The shifts are those of like states in self-consistent r²SCAN+U, at the edges' k-points and others near them in energy. That run has a U of 4 eV, starts from the collinear filling of the d orbitals, and tries no other."], "by_quantity": ["band gap, least direct gap: G₀W₀ from r²SCAN+U", "band gap: G₀W₀ from r²SCAN+U with spin–orbit coupling"], "spin_orbit_shift_from": {"band gap": "r²SCAN+U"}, "in_general": "One step of many-body perturbation theory corrects each spin's band edges, in the ground state's magnetic order. Multiplets and phonons are left out, as is spin–orbit coupling unless named. Against 15 magnets' measured, mostly optical gaps, G₀W₀ from r²SCAN missed by 0.35 eV on average. From HSE06 it was near for Mn²⁺, and otherwise 0.8–1.8 eV too wide. In one more, nearly gapless in r²SCAN, both were far too narrow. VASP calculates every self-energy. Our own scripts extrapolate its results in mesh and basis, carry the basis's effect from state to state by a fit, interpolate between k-points, and add spin–orbit shifts from r²SCAN+U, or else PBEsol+U.", "caveats": ["In tests on several magnets, a second GW code with other pseudopotentials gave gaps up to 0.6 eV wider or narrower, which the stated numerical error doesn't cover.", "Iron's U was chosen here to suit measured enthalpies, one measured voltage and the measured band gap of Fe₂O₃."]}, "caution": "Some of these results are doubtful; see the notes after them.", "values": {"band_gap_by_G₀W₀_from_r²SCAN+U_in_eV": 2.6, "least_direct_gap_within_one_spin_by_G₀W₀_from_r²SCAN+U_in_eV": 2.66, "splitting_of_the_conduction_edge_between_the_spins_by_G₀W₀_from_r²SCAN+U_in_eV": 0, "splitting_of_the_valence_edge_between_the_spins_by_G₀W₀_from_r²SCAN+U_in_eV": 0, "edges_in_opposite_spins_by_G₀W₀_from_r²SCAN+U": false, "band_gap_of_the_r²SCAN+U_run_from_which_G₀W₀_starts_in_eV": 1.92, "margin_from_the_conduction_edge_up_to_the_lowest_empty_d_level_by_G₀W₀_from_r²SCAN+U_in_eV": 0, "band_gap_by_G₀W₀_from_r²SCAN+U_with_spin–orbit_coupling_in_eV": 2.6, "splitting_of_the_conduction_edge_between_the_spins_by_G₀W₀_from_r²SCAN+U_with_spin–orbit_coupling_in_eV": 0, "margin_from_the_conduction_edge_up_to_the_lowest_empty_d_level_by_G₀W₀_from_r²SCAN+U_with_spin–orbit_coupling_in_eV": 0}, "structure": {"cell": {"a": 7.097, "b": 4.024, "c": 6.782, "beta": 90.2}, "sites": [["Fe", "2a", 0, 0, 0], ["I", "4i", 0.3333, 0, 0.7599]], "relaxed_in": "r²SCAN+U+rVV10 (U = 2.5 eV on Fe)", "starting_structure": "a calculated one from the Materials Project"}, "notes_on_the_results": {"notes": ["G₀W₀ from r²SCAN+U, by VASP, on its structure and magnetic order from r²SCAN+U+rVV10, with the screening's full dependence on frequency and without spin–orbit coupling or phonons. The start has a U of 2.5 eV on Fe, on which the result depends. G₀W₀'s self-energy takes that term's place.", "Band gap by G₀W₀: 2.60 eV, indirect. The least direct gap is 2.66 eV. That is in the zone of the magnetic cell, which is twice as large as the crystal's primitive cell and folds its bands. In r²SCAN+U+rVV10 the valence-band top lies elsewhere.", "By their charge within the atoms' spheres, at the nearest k-points that were calculated, the states at the top are 82% Fe d, and those at the bottom 68% Fe d. In these runs r²SCAN+U's own gap is 1.92 eV, and these two states lie 2.18 eV apart in it. The electrons' permittivity ε∞, in the RPA on r²SCAN+U's orbitals, is 4.5 on the finest mesh. The quasiparticles' weights Z are 0.67 at the top and 0.69 at the bottom.", "Convergence: meshes of 8, 12 and 30 k-points, with the screening and the empty bands cut off at 100 eV, put the two edge states 2.70 eV apart. Extrapolating the mesh changes that by 0.00 eV, and extrapolating the basis by −0.10 eV. These steps are numerical, and only their sum is G₀W₀'s gap. The basis's effect was found on a coarse mesh, in the chemical cell with parallel spins, with cutoffs of up to 400 eV, and carried to these states by a fit on their orbitals. The gap's numerical error is about ±0.22 eV, mostly from the basis.", "With spin–orbit coupling and the spins along c, the gap is 2.60 eV. The shifts are those of like states in self-consistent r²SCAN+U, at the edges' k-points and others near them in energy. That run has a U of 4 eV, starts from the collinear filling of the d orbitals, and tries no other."], "on_the_method": {"caveats": ["Its least direct gap is in the zone of its magnetic cell, which is larger than the crystal's primitive cell and folds its bands, so an indirect gap can appear direct.", "The gap's numerical error is about ±0.22 eV, mostly from the basis."], "uncertainty_of_the_calculation": {"band gap": "0.22 eV"}}}, "run_times": {"this_calculation": ["Our DFT code, r²SCAN+U+rVV10 single point with band energies (6 atoms, 192 k-points, bands at 11 k-points, spin-polarised): 15 s on 16 vCPUs (Intel Xeon)."]}}